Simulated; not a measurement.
{"formula": "Ca12Ni6In", "space_group": "Im-3", "property": "relaxed structure and formation energy", "method": {"name": "r²SCAN", "program": "dft", "known_error": "On magnetic metals in our tests, it missed measured formation enthalpies by 0.08 eV per atom and volumes by 2% on average. Its competing phases and elements may have used any of our builds. Put on one zero, their energies agreed within 0.13 meV per atom in nine of ten, but about one magnetic run in fifty ended in another state."}, "notes": ["A learned potential took the relaxation's first steps, and DFT finished it. No distortion of lower symmetry was looked for, except any that an order of spins or orbitals brings, so the crystal may be unstable against one.", "The hull is built from a list of measured and predicted phases of these elements, in the same method. Most of those were relaxed by a learned potential and then loosely by DFT, which in a few left the potential's cell as it was.", "In our tests the cohesive energies of 22 transition metals missed by 0.4 eV per atom on average, and a compound carries its elements' errors in proportion.", "The states at the Fermi level are averaged over about 0.1 eV.", "The formation energy is relative to fcc Ca, ferromagnetic fcc Ni and tetragonal In.", "Our list of phases has no other structure of this formula, so none was compared.", "r²SCAN can give a metal moments that are too large, or that the real one lacks, and can choose the wrong order."], "values": {"formation_energy_eV_per_atom": -0.085, "energy_above_hull_meV_per_atom": 78, "cohesive_energy_eV_per_atom": 3.0, "band_gap_eV": 0.0, "states_at_fermi_level_per_eV_per_atom": 0.49, "unenhanced_sommerfeld_coefficient_mJ_per_K2_per_mol_of_atoms": 1.14, "density_g_per_cm3": 3.07, "volume_Å3_per_atom": 27.02, "magnetic_order": "ferromagnetic", "kind_of_order_is_decided_in_this_method": true, "net_moment_μB_per_formula_unit": 2.46, "dimensions_of_bonding": 3, "is_polar": false, "nearest_neighbours_Å": {"Ni–Ni": 2.24, "Ca–Ni": 2.84, "Ca–In": 3.61}, "neighbours": {"Ca": "3 Ni (1 at 2.84 and 2 at 2.92 Å) and 1 In at 3.61 Å", "Ni": "1 Ni at 2.24 Å and 6 Ca (2 at 2.84 and 4 at 2.92 Å)", "In": "12 Ca at 3.61 Å [icosahedron]"}, "shortest_distances_of_other_pairs_Å": {"Ca–Ca": 3.72}, "lowest_mixture_of_other_formulas": [{"formula": "Ca3Ni2", "space_group": "C2/m", "share_of_atoms": 0.789, "formation_energy_eV_per_atom": -0.102, "structure_is_from": "our own calculations"}, {"formula": "Ca8In3", "space_group": "P-1", "share_of_atoms": 0.193, "formation_energy_eV_per_atom": -0.423, "structure_is_from": "the Materials Project"}, {"formula": "Ca", "share_of_atoms": 0.018}], "energy_above_that_mixture_meV_per_atom": 78}, "structure": {"cell": {"a": 10.088}, "sites": [["Ca", "24g", 0, 0.1841, 0.3066], ["Ni", "12e", 0.1108, 0, 0.5], ["In", "2a", 0, 0, 0]], "relaxed_in": "r²SCAN", "before_relaxation": {"source": "a calculated one from the Alexandria database", "space_group": "Im-3", "cell": {"a": 10.133}, "sites": [["Ca", "24g", 0, 0.184, 0.307], ["Ni", "12e", 0.1133, 0, 0.5], ["In", "2a", 0, 0, 0]]}}, "run_times": {"relaxation_and_ground_state": ["The learned potential PET-OMat, first guess at the structure, which DFT may not use (19 atoms): 4 s on 4 vCPUs (AMD EPYC).", "r²SCAN single point, 3 runs (19 atoms): from 16 s (4×4×4 k-mesh, light settings) to 44 s (4×4×4 k-mesh, spin-polarised, light settings) on 4 vCPUs (Intel Xeon), summing to 78 s.", "r²SCAN single point, 6 runs: from 13 s to 1.9 min (both of those: 38 atoms, 32 k-points, spin-polarised, light settings) on 16 vCPUs (Intel Xeon), summing to 3.8 min.", "r²SCAN relaxation, 2 runs (19 atoms, 5×5×5 k-mesh, 4 steps): 10 s and 20 s (spin-polarised) on 16 vCPUs (Intel Xeon).", "r²SCAN single point with band energies (19 atoms, 6×6×6 k-mesh, bands at 35 k-points, spin-polarised): 25 s on 16 vCPUs (AMD EPYC).", "Together these used 80 vCPU-minutes."]}}